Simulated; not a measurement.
{"formula": "Mg3MnPd12", "space_group": "P4/mmm", "property": "orbital make-up of the electronic states", "method": {"name": "r²SCAN, with Löwdin's projections of the states", "program": "our DFT code", "known_error": "In our tests on 61 crystals, our DFT code and VASP agreed within 0.05 eV on a centre and 1 point on a share nine times in ten, but another choice of orbitals often changes a share by 10 to 60% of itself, and typically moves a centre by 0.1 eV, or by 0.3 for an early metal's d and 0.7 for a metal's p."}, "notes": ["Our DFT code projects the states on free atoms' orbitals, made orthogonal by Löwdin's method, and our own script averages over energy, so counts and shares are approximate.", "A shell's centre is the mean energy of the middle 80% of its filled states, over all its element's atoms, and its marks are the means around their 10% and 90% points. Its count includes its share of the bonds, so a formally empty shell has one too.", "Energies are from the Fermi level, and states are counted down to −12 eV. A shell may have gaps between its marks, so its centre is a mean and needn't be a level. Weight in a distant band can pull a mark far out, and the centre too.", "Densities of states are of both spins, and are converged to about 5%, except beside narrow peaks and in dips. Those at the Fermi level are averaged over about 0.1 eV, so beside a steep edge they take in its tail.", "The rest of the states lies in shells that aren't named, such as most elements' outer s, or in no orbital, as between the atoms. Most metals' empty p shells aren't projected on, so their neighbours' counts and shares take in part of that weight.", "The remaining notes are on the crystal's structure and ground state.", "A non-collinear magnetic order, of which none was calculated, may be lower.", "r²SCAN can give a metal moments that are too large, or that the real one lacks, and can choose the wrong order."], "caution": "The crystal's structure or ground state is in some doubt; see the notes after the results.", "structure": {"cell": {"a": 3.919, "c": 15.731}, "sites": [["Mg", "1a", 0, 0, 0], ["Mg", "2g", 0, 0, 0.2509], ["Mn", "1b", 0, 0, 0.5], ["Pd", "1c", 0.5, 0.5, 0], ["Pd", "1d", 0.5, 0.5, 0.5], ["Pd", "2h", 0.5, 0.5, 0.2514], ["Pd", "4i", 0, 0.5, 0.1257], ["Pd", "4i", 0, 0.5, 0.3772]], "relaxed_in": "r²SCAN", "starting_structure": "a calculated one from the Alexandria database"}, "values": {"filled_shells": {"Mn 3d": {"electrons_per_atom": 5.4, "centre_eV": -2.99, "lower_mark_eV": -4.7, "upper_mark_eV": -1.1}, "Pd 4d": {"electrons_per_atom": 9.4, "centre_eV": -2.61, "lower_mark_eV": -4.4, "upper_mark_eV": -0.8}}, "states_at_the_fermi_level_per_eV_per_atom": 0.91, "mean_states_per_eV_per_atom_in_ranges_from_the_fermi_level": {"−1.5 to 0 eV": 1.34, "−0.3 to 0 eV": 1.03, "0 to 0.3 eV": 0.67, "0 to 1.5 eV": 0.31}, "shares_at_the_fermi_level_percent": {"Pd 4d": 81, "Mn 3d": 2, "the rest": 17}, "states_at_the_fermi_level_per_eV_per_atom_of_its_element": {"Mn 3d": 0.24, "Pd 4d": 0.98}}, "ground_state": {"method": "r²SCAN", "program": "our DFT code", "energy_above_hull_meV_per_atom": 8, "magnetic_order": "ferromagnetic", "kind_of_order_is_decided_in_this_method": false}, "notes_on_the_results": {"notes": ["Within 1.5 eV of the Fermi level the density of states, per eV and atom and averaged over about 0.1 eV, is highest (2.43) at the lower end of that range. Within 1.5 eV of the Fermi level it is lowest (0.15) at +1.40 eV.", "The remaining notes are on the crystal's structure and ground state.", "The magnetic order is undecided, since the lowest states are too close to rank with confidence."]}, "run_times": {"this_property": ["Our DFT code, r²SCAN single point with density of states (16 atoms, 243 k-points, 1,445-point k-mesh for the density of states, spin-polarised): 69 s on 16 vCPUs (AMD EPYC)."]}}